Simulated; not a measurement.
{"formula": "TlCd2PaO6", "space_group": "R3", "property": "electric field gradients and quadrupole couplings", "method": {"name": "r²SCAN", "program": "dft", "known_error": "In our tests on 74 crystals, 83 quadrupole couplings of various elements lay typically 10% from the measured ones, and within 25% four times in five, though small ones can be far off."}, "notes": ["The gradients are for atoms at rest. Vzz is the tensor's principal value of largest size. A coupling is the size of eQVzz/h, for the isotope's tabulated quadrupole moment Q (Stone, IAEA, INDC(NDS)-0833, 2021). A site's number counts its element's sites in the structure's order. The gradients are calculated with harder PAW data than usual, which can change the gradients at elements other than Pa by about a tenth.", "Spin–orbit coupling is left out, which can move the gradients at and beside Tl and Pa. In our tests it moved some heavy elements' by next to nothing, and Bi's in Bi₂Se₃ by over half.", "The remaining notes are on the crystal's structure and ground state.", "Few compounds of Pa have been made, so a missing competing phase is likelier than usual.", "Where empty 5f levels set the gap, that in r²SCAN can be far narrower than a hybrid functional's, and we haven't tested it against measurement.", "With spin–orbit coupling a gap in r²SCAN is usually too narrow, so it needn't be nearer the real one than the gap without."], "caution": "Some of these results are doubtful; see the notes after them.", "values": {"sites": {"Tl": {"Vzz_1e21_V_per_m2": 5.11, "asymmetry": 0.0}, "Cd1": {"Vzz_1e21_V_per_m2": 8.14, "asymmetry": 0.0}, "Cd2": {"Vzz_1e21_V_per_m2": 7.96, "asymmetry": 0.0}, "Pa": {"Vzz_1e21_V_per_m2": 3.05, "asymmetry": 0.0, "Vzz_axis": "along c"}, "O1": {"Vzz_1e21_V_per_m2": -3.32, "asymmetry": 0.31, "isotope": "17O", "quadrupole_coupling_size_MHz": 2.05, "highest_NQR_line_MHz": 0.604}, "O2": {"Vzz_1e21_V_per_m2": 4.8, "asymmetry": 0.86, "isotope": "17O", "quadrupole_coupling_size_MHz": 2.97, "highest_NQR_line_MHz": 0.804}}}, "structure": {"cell": {"a": 5.743, "c": 15.159}, "sites": [["Tl", "3a", 0, 0, 0], ["Cd", "3a", 0, 0, 0.2177], ["Cd", "3a", 0, 0, 0.7199], ["Pa", "3a", 0, 0, 0.5033], ["O", "9b", 0.0159, 0.6411, 0.7673], ["O", "9b", 0.0186, 0.3013, 0.5978]], "relaxed_in": "r²SCAN", "starting_structure": "a calculated one from the Alexandria database"}, "ground_state": {"method": "r²SCAN", "program": "dft", "energy_above_hull_meV_per_atom": 58, "magnetic_order": "none"}, "notes_on_the_results": {"notes": ["Where the asymmetry is near 1, Vzz's sign and axis say little."]}, "run_times": {"this_property": ["r²SCAN single point with electric field gradients (10 atoms, 320 k-points, 800 eV cutoff): 22 s on 4 vCPUs (AMD EPYC)."]}}